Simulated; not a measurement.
{"formula": "Mg2IrIn", "space_group": "P4/mmm", "property": "electric field gradients and quadrupole couplings", "method": {"name": "r²SCAN", "program": "dft", "known_error": "These runs use's own PAW data, which differ from the ground state's."}, "notes": ["The gradients are for atoms at rest. Vzz is the tensor's principal value of largest size. A coupling is the size of eQVzz/h, for the isotope's tabulated quadrupole moment Q (Stone, IAEA, INDC(NDS)-0833, 2021).", "Spin–orbit coupling is left out, which can move the gradients at and beside Ir and In. In our tests it moved some heavy elements' by next to nothing, and Bi's in Bi₂Se₃ by over half."], "caution": "Some of these results are doubtful; see the notes after them.", "structure": {"cell": {"a": 3.184, "c": 7.24}, "sites": [["Mg", "2g", 0, 0, 0.1989], ["Ir", "1c", 0.5, 0.5, 0], ["In", "1d", 0.5, 0.5, 0.5]], "relaxed_in": "r²SCAN", "starting_structure": "a calculated one from the Alexandria database"}, "values": {"sites": {"Mg": {"Vzz_1e21_V_per_m2": 1.05, "asymmetry": 0.0, "isotope": "25Mg", "quadrupole_coupling_size_MHz": 5.06, "highest_NQR_line_MHz": 1.52}, "Ir": {"Vzz_1e21_V_per_m2": 19.2, "asymmetry": 0.0, "Vzz_axis": "along c", "isotope": "191Ir", "quadrupole_coupling_size_MHz": 378, "highest_NQR_line_MHz": 189}, "In": {"Vzz_1e21_V_per_m2": 2.96, "asymmetry": 0.0, "isotope": "115In", "quadrupole_coupling_size_MHz": 55.2, "highest_NQR_line_MHz": 9.2}}}, "ground_state": {"method": "r²SCAN", "program": "dft", "energy_above_hull_meV_per_atom": 73, "magnetic_order": "none"}, "notes_on_the_results": {"notes": ["By Löwdin's projections in the DFT code, Ir's d orbitals hold 8.65 electrons, and dxy + dx²−y² − (dxz + dyz)/2 − dz² is −0.07, with z along the axis of Vzz. These counts move charge from anions to cations, so they compare only between sites with like neighbours, and to about 0.03 electron. A positive imbalance makes Vzz more positive, but uneven p orbitals, which aren't counted, often outweigh it.", "The gradient at Ir is less sure than the known error says.", "At Mg and In, a coarser mesh of k-points may change the gradient by up to a quarter, or by 0.04 × 10²¹ V/m² where it is small.", "The remaining notes are on the crystal's structure and ground state.", "The crystal lies 73 meV per atom above another structure of this formula, one from OQMD in space group P6_3/mmc."]}, "run_times": {"this_property": ["r²SCAN single point with electric field gradients (4 atoms, 13,750 k-points): 2.4 min on 4 vCPUs (Intel Xeon).", "r²SCAN single point with electric field gradients on a coarser k-mesh as a check (4 atoms, 5,184 k-points): 51 s on 4 vCPUs (Intel Xeon).", "r²SCAN single point (4 atoms, 2,890 k-points): 24 s on 4 vCPUs (Intel Xeon).", "Together these used 14 vCPU-minutes."]}}